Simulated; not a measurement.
{"formula": "FePd9In2", "space_group": "P4/mmm", "property": "relaxed structure and formation energy", "method": {"name": "r²SCAN", "program": "dft", "known_error": "On magnetic metals in our tests, it missed measured formation enthalpies by 0.08 eV per atom and volumes by 2% on average. Its competing phases and elements may have used any of our builds. Put on one zero, their energies agreed within 0.13 meV per atom in nine of ten, but about one magnetic run in fifty ended in another state."}, "notes": ["A learned potential took the relaxation's first steps, and DFT finished it. No distortion of lower symmetry was looked for, except any that an order of spins or orbitals brings, so the crystal may be unstable against one.", "The hull is built from a list of measured and predicted phases of these elements, in the same method. Most of those were relaxed by a learned potential and then loosely by DFT, which in a few left the potential's cell as it was.", "In our tests the cohesive energies of 22 transition metals missed by 0.4 eV per atom on average, and a compound carries its elements' errors in proportion.", "The states at the Fermi level are averaged over about 0.1 eV.", "A label such as Pd1 counts that element's sites, in the structure's order.", "Our list of phases has no other structure of this formula, so none was compared.", "r²SCAN puts the magnetic metals Cr, Fe and Co too low in energy beside many of their compounds, so one that has been made can seem unstable, most of all where that element is among its competing phases. In our tests, the formation energies of CoSb, Co₂P, Zr₂Co, HfCo₂, FeGe, FeSi and Cr₃Si lay about 0.1 to 0.2 eV per atom above measured ones, but those of Pt's alloys with Cr or Fe (CrPt₃, FePt, FePt₃ and Fe₃Pt) lay about as far below.", "r²SCAN can give a metal moments that are too large, or that the real one lacks, and can choose the wrong order."], "caution": "Some of these results are doubtful; see the notes after them.", "values": {"formation_energy_eV_per_atom": -0.366, "energy_above_hull_meV_per_atom": 22, "cohesive_energy_eV_per_atom": 4.23, "band_gap_eV": 0.0, "states_at_fermi_level_per_eV_per_atom": 0.62, "unenhanced_sommerfeld_coefficient_mJ_per_K2_per_mol_of_atoms": 1.46, "density_g_per_cm3": 11.13, "volume_Å3_per_atom": 15.45, "magnetic_order": "antiferromagnetic", "kind_of_order_is_decided_in_this_method": false, "net_moment_μB_per_formula_unit": 0.0, "dimensions_of_bonding": 3, "is_polar": false, "nearest_neighbours_Å": {"Fe–Pd": 2.7, "Pd–Pd": 2.7, "Pd–In": 2.81}, "neighbours": {"Fe": "12 Pd (8 at 2.70 and 4 at 2.81 Å) [cuboctahedron]", "Pd1": "8 Pd at 2.70 Å and 4 Fe at 2.81 Å [cuboctahedron]", "Pd2": "8 Pd (4 at 2.81 and 4 at 2.83 Å) and 4 In at 2.82 Å [cuboctahedron]", "Pd3": "4 In at 2.81 Å and 8 Pd at 2.83 Å [cuboctahedron]", "Pd4": "2 Fe at 2.70 Å, 8 Pd (2 at 2.70, 4 at 2.81 and 2 at 2.83 Å) and 2 In at 2.85 Å [cuboctahedron]", "In": "12 Pd (4 at 2.81, 4 at 2.82 and 4 at 2.85 Å) [cuboctahedron]"}, "shortest_distances_of_other_pairs_Å": {"Fe–In": 3.87, "Fe–Fe": 3.97, "In–In": 3.97}, "lowest_mixture_of_other_formulas": [{"formula": "Pd3In", "space_group": "I4/mmm", "share_of_atoms": 0.667, "formation_energy_eV_per_atom": -0.503, "structure_is_from": "the Materials Project"}, {"formula": "Fe2Pd7", "space_group": "Fmmm", "share_of_atoms": 0.25, "formation_energy_eV_per_atom": -0.157, "structure_is_by_analogy": true}, {"formula": "FePd2", "space_group": "I4/mmm", "share_of_atoms": 0.083, "formation_energy_eV_per_atom": -0.161, "structure_is_from": "Alexandria"}], "energy_above_that_mixture_meV_per_atom": 22}, "structure": {"cell": {"a": 3.973, "c": 11.746}, "sites": [["Fe", "1a", 0, 0, 0], ["Pd", "1c", 0.5, 0.5, 0], ["Pd", "2e", 0, 0.5, 0.5], ["Pd", "2h", 0.5, 0.5, 0.328], ["Pd", "4i", 0, 0.5, 0.1559], ["In", "2g", 0, 0, 0.3296]], "relaxed_in": "r²SCAN", "before_relaxation": {"source": "a calculated one, made by putting other elements into a structure from the Materials Project or the Crystallography Open Database and relaxing it with the learned potential PET-OMat", "space_group": "P4/mmm", "cell": {"a": 3.991, "c": 11.937}, "sites": [["Fe", "1a", 0, 0, 0], ["Pd", "1c", 0.5, 0.5, 0], ["Pd", "2e", 0, 0.5, 0.5], ["Pd", "2h", 0.5, 0.5, 0.3276], ["Pd", "4i", 0, 0.5, 0.1553], ["In", "2g", 0, 0, 0.3296]]}}, "notes_on_the_results": {"notes": ["The formation energy is relative to ferromagnetic bcc Fe, fcc Pd (ferromagnetic in r²SCAN, unlike the real metal; the moments lower that metal by about 10 meV per Pd atom) and tetragonal In.", "The magnetic order is undecided, since the lowest states are too close to rank with confidence."]}, "run_times": {"relaxation_and_ground_state": ["The learned potential PET-OMat, first guess at the structure, which DFT may not use (12 atoms): 10 s on 4 vCPUs (AMD EPYC).", "r²SCAN single point, 3 runs (12 atoms): from 13 s (50 k-points, spin-polarised) to 22 s (256 k-points, spin-polarised, light settings) on 4 vCPUs (AMD EPYC), summing to 48 s.", "r²SCAN single point, 9 runs (spin-polarised): from 13 s (12 atoms, 486 k-points) to 66 s (48 atoms, 64 k-points, light settings) on 16 vCPUs (AMD EPYC), summing to 4.0 min.", "r²SCAN relaxation, 2 runs (12 atoms, spin-polarised, 5 steps): 16 s (196 k-points) and 22 s (486 k-points) on 16 vCPUs (AMD EPYC).", "r²SCAN single point with band energies (24 atoms, 324 k-points, bands at 77 k-points, spin-polarised): 77 s on 16 vCPUs (AMD EPYC).", "Together these used 99 vCPU-minutes."]}}